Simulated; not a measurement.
{"formula": "Cs2TeBr6", "space_group": "Fm-3m", "property": "electric field gradients and quadrupole couplings", "method": {"name": "r²SCAN+rVV10", "program": "dft", "known_error": "In our tests on 74 crystals, 83 quadrupole couplings of various elements lay typically 10% from the measured ones, and within 25% four times in five, though small ones can be far off."}, "notes": ["The gradients are for atoms at rest. Vzz is the tensor's principal value of largest size. A coupling is the size of eQVzz/h, for the isotope's tabulated quadrupole moment Q (Stone, IAEA, INDC(NDS)-0833, 2021).", "Spin–orbit coupling is left out, which can move the gradients at and beside Te. In our tests it moved some heavy elements' by next to nothing, and Bi's in Bi₂Se₃ by over half.", "The remaining notes are on the crystal's structure and ground state.", "The gap of a halide in r²SCAN+rVV10 is typically 25 to 35% too narrow, by our tests."], "values": {"sites": {"Cs": {"Vzz_1e21_V_per_m2": 0.0}, "Te": {"Vzz_1e21_V_per_m2": 0.0}, "Br": {"Vzz_1e21_V_per_m2": 36.8, "asymmetry": 0.0, "Vzz_axis": "along ⟨100⟩ (towards a neighbouring Te)", "isotope": "79Br", "quadrupole_coupling_size_MHz": 275, "highest_NQR_line_MHz": 137}}}, "structure": {"cell": {"a": 10.866}, "sites": [["Cs", "8c", 0.25, 0.25, 0.25], ["Te", "4a", 0, 0, 0], ["Br", "24e", 0.2499, 0, 0]], "relaxed_in": "r²SCAN+rVV10", "starting_structure": "a measured one from the Crystallography Open Database"}, "ground_state": {"method": "r²SCAN+rVV10", "program": "dft", "energy_above_hull_meV_per_atom": 0, "magnetic_order": "none"}, "notes_on_the_results": {"notes": ["Among the atoms of Br, Vzz lies along 3 different directions.", "By Löwdin's projections, Br's p orbital along the axis of Vzz holds 1.56 electrons, and the two across it 1.88 each on average. These counts move charge from anions to cations, so they compare only between sites with like neighbours, and to about 0.03 electron. In our tests such counts followed large changes of a gradient, but not always those of about 10%."]}, "run_times": {"this_property": ["r²SCAN+rVV10 single point with electric field gradients (9 atoms, 5×5×5 k-mesh): 10 s on 4 vCPUs (AMD EPYC).", "r²SCAN+rVV10 single point (9 atoms, 5×5×5 k-mesh): 13 s on 4 vCPUs (AMD EPYC).", "Together these used 92 vCPU-seconds."]}}